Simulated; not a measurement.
{"formula": "Mg3Pt5", "space_group": "Pbam", "property": "Bader charges", "method": {"name": "r²SCAN, with Bader's analysis of the density", "program": "our DFT code", "known_error": "In our tests on over 100 crystals, our DFT code's and VASP's mean charges of an element differed by 0.01 e in the median, and by about 0.3 e at most, in perchlorates, where our DFT code's match a calculation with all the electrons."}, "notes": ["Sites are numbered by element in the order of the structure's list, and are given only where an element's atoms differ by 0.05 e or more.", "A Bader charge is not an oxidation state: in a salt it's usually smaller, and in an alloy it also counts how the atoms share the space.", "Our own script averages the atoms' charges, and gives any maximum of the density on a bond between two like atoms of a non-metal or metalloid to those atoms.", "Electrons between the atoms, as in an electride, count as an atom's unless the density has a maximum there.", "The values leave out spin–orbit coupling."], "caution": "The crystal's structure or ground state is in some doubt; see the notes after the results.", "values": {"mean_charges_e": {"Mg": 1.63, "Pt": -0.98}, "charges_of_unlike_sites_e": {"Pt1": -0.99, "Pt2": -0.86, "Pt3": -1.09}, "mean_basin_volumes_Å3": {"Mg": 5.1, "Pt": 21.5}}, "structure": {"cell": {"a": 5.512, "b": 11.081, "c": 4.022}, "sites": [["Mg", "2a", 0, 0, 0], ["Mg", "4h", 0.2183, 0.365, 0.5], ["Pt", "2c", 0, 0.5, 0], ["Pt", "4g", 0.0237, 0.7534, 0], ["Pt", "4h", 0.2273, 0.1167, 0.5]], "relaxed_in": "r²SCAN", "starting_structure": "a guess, made by putting other elements into another crystal's structure, and relaxing or resizing it with learned potentials"}, "ground_state": {"method": "r²SCAN", "program": "our DFT code", "energy_above_hull_meV_per_atom": 16, "magnetic_order": "none"}, "notes_on_the_results": {"notes": ["The remaining notes are on the crystal's structure and ground state.", "Another structure of this formula, one from Alexandria in space group Cmmm, lies 15 meV per atom below the crystal."]}, "run_times": {"this_property": ["Our DFT code, r²SCAN single point with Bader charges (16 atoms, 378 k-points): 17 s on 16 vCPUs (Intel Xeon)."]}}